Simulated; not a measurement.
{"formula": "Sc12Ni6Ge", "space_group": "Im-3", "property": "barrier to an atom's migration", "of": {"atom": "Sc", "mechanism": "interstitial", "path": "the easiest"}, "method": {"name": "a search for hops in the learned potential PET-OMat, which gave no path to be calculated in r²SCAN", "program": "UPET 0.3.1 and ASE 3.30", "known_error": "For self-interstitials in our tests, plain r²SCAN was within 0.06 eV of the measured barrier in four pure metals, and 0.8 eV above it in platinum."}, "notes": ["The search ran in the learned potential PET-OMat, in a supercell of 76 atoms that repeats every 12.6 Å, with the crystal's lattice held. The interstitial and its saddles were then relaxed again in a cell of 304 atoms (17.9 Å), whose energies are given.", "Within one search, any second potential only recalculates the energies, with no atom moved, and its figures aren't given here."], "caution": "The crystal's structure or ground state is in some doubt; see the notes after the results.", "values": {"barrier_eV": null}, "structure": {"cell": {"a": 8.943}, "sites": [["Sc", "24g", 0, 0.1873, 0.297], ["Ni", "12e", 0.1323, 0, 0.5], ["Ge", "2a", 0, 0, 0]], "relaxed_in": "r²SCAN", "starting_structure": "a calculated one from the Alexandria database"}, "ground_state": {"method": "r²SCAN", "program": "dft", "energy_above_hull_meV_per_atom": 31, "magnetic_order": "ferromagnetic", "kind_of_order_is_decided_in_this_method": false}, "notes_on_the_results": {"notes": ["No barrier is given, since in the learned potential PET-OMat the extra Sc takes a site of Ni and pushes that atom out, which would then move on in its place.", "The interstitial can rest in several forms. The lowest turned up only along one of the paths, and is at (0.00, 0.35, 0.47), with 2 Ni at 2.42 to 2.65 Å and 7 Sc at 2.78 to 3.18 Å (1 atom of Ni has moved 2.9 Å). Form A, which is 0.39 eV higher, is at (0.25, 0.25, 0.25), with 6 Sc at 2.77 Å and 6 Ni at 2.84 Å. Form B, which is 0.64 eV higher, is at (0.00, 0.04, 0.47), with 3 Ni at 2.54 to 2.92 Å and 8 Sc at 2.87 to 3.26 Å (2 atoms of Ni have moved up to 2.6 Å). Form C, which is 1.11 eV higher, is at (0.15, 0.32, 0.32), with 2 Ni at 2.44 to 2.62 Å and 4 Sc at 2.60 to 3.00 Å.", "Energies are counted from the interstitial's lowest form. The interstitial's lowest hops are one from form A to form C, in which 2 atoms move together, by 2.34 and 1.69 Å, with its saddle at 1.11 eV; one from form C to form C, in which 2 atoms move together, by 2.88 and 1.69 Å, at 1.12 eV; one from form A to form C, in which 2 atoms move together, by 2.34 and 1.77 Å, at 1.22 eV; one from form A to form A, in which 2 atoms move together, by 2.35 and 2.34 Å, at 1.23 eV; one from form B to form C, in which 2 atoms move together, by 2.53 and 1.77 Å, at 1.36 eV. Of 22 candidate hops, 6 were followed to a saddle.", "As the potential relaxes them, without DFT, the hops that it followed to a saddle cross the crystal in all three directions at 1.12 eV, which fails a check and may be far off. That figure doesn't count as a value. Halfway along, and roughly relaxed by the potential in the smaller cell, one hop whose saddle wasn't reached lies at 1.33 eV. The search broke down there, so that is no result. Every barrier, place, length and energy here, but the perfect crystal's, comes from structures that the learned potential relaxed and DFT didn't.", "The remaining notes are on the crystal's structure and ground state.", "DFT often gives a metal weak moments that the real one lacks, so this one's may not be real."]}, "run_times": {"this_property": ["The learned potential PET-OMat, relaxations and nudged elastic bands for an interstitial's hops (77 atoms, at least 6 paths, minima and saddles relaxed again with 305 atoms): 15 min on 16 vCPUs (AMD EPYC)."]}}